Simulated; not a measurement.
{"material": "amorphous Si₅₃B₄₇ oxynitride with 25% N", "nominal_atomic_percent": {"B": 18.3, "N": 15.27, "O": 45.8, "Si": 20.63}, "how_its_cells_were_made": "The learned potential PET-MAD-S 1.6 cooled 6 melts of about 101 atoms (starting temperature 3900 to 4500 K) at 110 to 120 K/ps, with its pressure corrected to DFT's, to 45% of their starting temperature, and then to 300 K in a few ps. VASP, in r²SCAN+rVV10 without spin, then relaxed each glass's atoms and volume at 0 K. Springs kept the hot anions from pairing. So fast a quench leaves more disorder than a real glass has, and the composition may really crystallise or unmix.", "caution": "Some of these results are doubtful; see the notes after them.", "cell": "Number 4 of 6. One cell's values scatter about the glass's.", "atoms_in_the_cell": {"B": 18, "N": 16, "O": 47, "Si": 22}, "structure": {"method": "A learned potential's quench, last relaxed in r²SCAN+rVV10 by our DFT code.", "cubic_cell_side_angstrom": 10.994, "positions_angstrom": {"B": [[8.91, 5.65, 4.68], [10.49, 2.79, 5.65], [9.84, 6.47, 2.67], [10.11, 9.54, 6.05], [9.62, 0.75, 4.8], [8.21, 2.44, 0.34], [7.7, 2.47, 2.75], [7.57, 0.41, 9.79], [7.42, 9.54, 1.59], [3.73, 3.13, 7.96], [0.53, 4.62, 1.96], [7.22, 6.27, 3.02], [1.78, 7.19, 8.98], [7.59, 7.19, 0.73], [9.72, 4.77, 6.07], [0.31, 10.26, 0.47], [6.82, 9.08, 8.88], [2.23, 4.83, 7.71]], "N": [[4.02, 5.34, 1.76], [8.36, 4.57, 5.55], [10.36, 0.71, 3.52], [6.74, 6.59, 1.74], [8.49, 3.82, 0.03], [8.49, 1.98, 1.79], [10.38, 5.53, 1.73], [5.38, 9.01, 8.89], [6.93, 2.86, 3.78], [5.4, 5.46, 6.35], [7.71, 1.48, 10.46], [3.4, 6.37, 4.3], [8.6, 6.16, 3.4], [1.49, 5.93, 8.29], [3.39, 0.14, 9.04], [9.24, 2.07, 5.34]], "O": [[2.91, 7.89, 9.25], [0.52, 7.63, 9.46], [1.29, 10.62, 10.61], [1.71, 0.3, 4.93], [10.5, 7.59, 3.03], [4.32, 3.82, 4.56], [7.65, 7.12, 6.23], [6.1, 9.84, 1.59], [3.67, 9.7, 0.46], [0.64, 2.57, 4.96], [0.24, 9.01, 0.99], [10.11, 5.9, 5.36], [3.9, 2.18, 7.0], [5.34, 8.02, 5.37], [1.97, 7.18, 2.03], [4.85, 6.32, 8.69], [2.99, 8.97, 5.24], [3.15, 1.27, 0.46], [6.65, 2.41, 6.42], [4.32, 8.48, 2.92], [10.52, 3.81, 6.6], [7.43, 10.34, 9.08], [4.97, 7.33, 0.03], [5.0, 1.34, 4.78], [9.59, 6.39, 7.96], [4.57, 2.41, 2.37], [4.88, 3.7, 8.43], [9.44, 8.84, 6.99], [2.51, 3.65, 8.35], [7.13, 4.95, 8.65], [1.94, 1.76, 2.75], [0.27, 3.55, 1.07], [9.44, 10.65, 5.57], [8.31, 10.33, 2.3], [1.57, 4.77, 2.81], [5.45, 0.09, 7.12], [3.89, 10.97, 2.64], [7.95, 8.51, 0.83], [5.95, 4.83, 10.95], [8.06, 6.43, 10.68], [6.35, 6.05, 4.06], [10.5, 5.1, 9.99], [0.39, 9.19, 5.74], [1.34, 9.4, 3.25], [2.75, 4.94, 6.45], [10.36, 0.23, 0.8], [7.61, 8.04, 8.64]], "Si": [[2.88, 10.89, 10.59], [10.05, 4.49, 0.41], [0.96, 1.34, 3.94], [0.8, 8.23, 2.28], [1.62, 9.69, 4.81], [6.25, 6.68, 5.55], [5.25, 1.53, 6.37], [2.8, 5.89, 2.67], [5.26, 5.97, 0.97], [4.63, 10.43, 8.35], [10.91, 6.2, 8.91], [5.14, 2.66, 3.84], [3.99, 7.97, 4.43], [7.78, 2.98, 5.38], [8.61, 7.57, 7.45], [5.61, 5.08, 8.02], [7.4, 4.96, 10.27], [3.35, 1.38, 2.03], [3.94, 5.16, 5.4], [4.49, 7.63, 9.53], [4.5, 9.69, 1.87], [9.44, 0.48, 2.1]]}}, "density": {"method": "The volume that VASP's r²SCAN+rVV10 gave after the learned potential's quench.", "known_error": "It was 4% from the measured density (root mean square) in 45 oxide glasses and dense films.", "g_per_cm3": 2.23}, "thermal_conductivity": {"method": "Calculated by the harmonic theory of Allen and Feldman, in r²SCAN+rVV10 without spin, by our plane-wave PAW DFT code. That relaxed the cell's atoms again at its volume, to 0.003 eV/Å, and found its force constants by perturbation theory, at 500 eV and Γ. They were interpolated to 4×4×4 wavevectors, with the long-ranged forces of the Born charges. A mode's diffusivity sums its couplings to the others by the heat flux, and we gave that sum's delta function a Gaussian's standard deviation of 1.8 meV, which is four spacings of the lower half of the modes. The modes have Bose–Einstein statistics, and the structure is frozen at every temperature. Anharmonicity, the long free paths of sound waves, any electrons' heat and a film's interfaces are left out.", "known_error": "It usually reads low, and it failed its check on films. For about 55 bulk oxide glasses at room temperature, it gave a median 0.8 of the measured value, and 0.65 to 1.1 for eight in ten. About a quarter of those were measured as diffusivities, which we multiplied by our own heat capacities. For 19 oxide and nitride films the median was 0.8 too, but that range was 0.5 to 1.6, and it predicted the changes between one laboratory's films no better than assuming none. In–Zn and In–Ga–Zn oxides read 0.45 to 0.75, and no oxide of Hf or Zr could be checked. Other temperatures are nearly unchecked, and the cold values can be much lower still, as Si₃N₄'s was at 100 K.", "at_300_k_w_per_m_k": 0.792, "along_x_y_and_z_at_300_k_w_per_m_k": [0.938, 0.711, 0.727], "by_temperature_w_per_m_k": {"100 K": 0.366, "150 K": 0.522, "200 K": 0.637, "250 K": 0.724, "300 K": 0.792, "400 K": 0.89, "500 K": 0.954, "600 K": 0.998}}, "dielectric_response": {"method": "Perturbation theory in r²SCAN+rVV10 by our DFT code, on a shifted 2×2×2 mesh, with the ions' part from the harmonic modes at Γ. One soft mode can dominate that part in a cell.", "known_error": "These weren't themselves checked against measurements. In 356 oxide cells both constants were a median 2% above those of a method in VASP, whose static constant erred by about 25% against measured oxides. That one was 1.6 to 1.8 times too high for five of nine films with much La or Zr, and only 0.4 to 0.6 of the four highest measured constants, those of Nb₂O₅, SrTa₂O₆, LaLuO₃ and a bismuth borate.", "electronic_dielectric_constant": 2.52, "static_dielectric_constant": 4.4, "mean_born_charges_e": {"B": 2.1, "N": -1.91, "O": -1.66, "Si": 3.22}}, "notes_on_the_results": {"caution": ["In this cell, as last relaxed in r²SCAN+rVV10 by our DFT code, boron has only two neighbours within 2 Å at 2 of 18 sites. The learned potential's fast quench often leaves such atoms, which a real glass needn't have. In r²SCAN+rVV10, cells with them typically have a harmonic mode at 1,800 to 2,100 cm⁻¹, which cells without them lack."]}, "run_times": ["r²SCAN+rVV10 relaxation, perturbation theory with a field and Allen–Feldman sums in our DFT code (103 atoms): 384 s on 16 vCPUs (AMD EPYC)."]}